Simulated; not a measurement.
{"formula": "C10H8ClMnN3O2", "space_group": "P-1", "property": "electric field gradients and quadrupole couplings", "method": {"name": "r²SCAN+rVV10", "program": "dft", "known_error": "In our tests on 74 crystals, none a known magnet or with a U, 83 quadrupole couplings lay typically 10% from the measured ones, but small ones can be far off, and in four salts with nearly degenerate d orbitals Fe's Mössbauer splittings were mostly 1.6 to 3 times too large."}, "notes": ["The gradients are for atoms at rest. Vzz is the tensor's principal value of largest size. A coupling is the size of eQVzz/h, for the isotope's tabulated quadrupole moment Q (Stone, IAEA, INDC(NDS)-0833, 2021). A site's number counts its element's sites in the structure's order.", "The gradients are those of the magnetic state, whose order, uneven filling of the orbitals or slight distortion can give a site a gradient or an asymmetry that the structure's symmetry forbids. Where it makes a site's atoms differ, the largest is given. An NQR line leaves out the hyperfine field of that order, which would split it.", "Our tests had no ²H, and no ¹⁴N in a molecule. Where water or a CH₃, NH₃ or NH₄ group turns, a measured coupling is an average, and can be far smaller.", "The remaining notes are on the crystal's structure and ground state.", "Without a U, the gap in r²SCAN+rVV10 of a compound with moments on an open d shell can be several times too narrow.", "r²SCAN+rVV10 can choose the wrong magnetic order, or give one to a crystal that really has none."], "caution": "Some of these results are doubtful; see the notes after them.", "values": {"sites": {"Mn": {"Vzz_1e21_V_per_m2": 2.64, "asymmetry": 0.41, "isotope": "55Mn", "quadrupole_coupling_size_MHz": 21.0, "highest_NQR_line_MHz": 6.12}, "C1": {"Vzz_1e21_V_per_m2": 2.45, "asymmetry": 0.86}, "C2": {"Vzz_1e21_V_per_m2": -1.71, "asymmetry": 0.63}, "C3": {"Vzz_1e21_V_per_m2": 3.09, "asymmetry": 0.16}, "C4": {"Vzz_1e21_V_per_m2": 1.37, "asymmetry": 0.4}, "C5": {"Vzz_1e21_V_per_m2": 3.78, "asymmetry": 0.18}, "C6": {"Vzz_1e21_V_per_m2": 4.02, "asymmetry": 0.03}, "C7": {"Vzz_1e21_V_per_m2": 3.09, "asymmetry": 0.79}, "C8": {"Vzz_1e21_V_per_m2": -2.87, "asymmetry": 0.12}, "C9": {"Vzz_1e21_V_per_m2": 3.44, "asymmetry": 0.25}, "C10": {"Vzz_1e21_V_per_m2": 2.8, "asymmetry": 0.15}, "O1": {"Vzz_1e21_V_per_m2": -10.6, "asymmetry": 0.66, "isotope": "17O", "quadrupole_coupling_size_MHz": 6.59, "highest_NQR_line_MHz": 1.84}, "O2": {"Vzz_1e21_V_per_m2": -10.5, "asymmetry": 0.72, "isotope": "17O", "quadrupole_coupling_size_MHz": 6.49, "highest_NQR_line_MHz": 1.8}, "N1": {"Vzz_1e21_V_per_m2": 7.7, "asymmetry": 0.67, "isotope": "14N", "quadrupole_coupling_size_MHz": 3.8, "highest_NQR_line_MHz": 3.49}, "N2": {"Vzz_1e21_V_per_m2": -7.15, "asymmetry": 0.07, "isotope": "14N", "quadrupole_coupling_size_MHz": 3.53, "highest_NQR_line_MHz": 2.72}, "N3": {"Vzz_1e21_V_per_m2": -6.62, "asymmetry": 0.65, "isotope": "14N", "quadrupole_coupling_size_MHz": 3.27, "highest_NQR_line_MHz": 2.99}, "H1": {"Vzz_1e21_V_per_m2": 2.78, "asymmetry": 0.06, "isotope": "2H", "quadrupole_coupling_size_MHz": 0.192, "highest_NQR_line_MHz": 0.147}, "H2": {"Vzz_1e21_V_per_m2": 2.96, "asymmetry": 0.07, "isotope": "2H", "quadrupole_coupling_size_MHz": 0.204, "highest_NQR_line_MHz": 0.157}, "H3": {"Vzz_1e21_V_per_m2": 2.79, "asymmetry": 0.04, "isotope": "2H", "quadrupole_coupling_size_MHz": 0.193, "highest_NQR_line_MHz": 0.147}, "H4": {"Vzz_1e21_V_per_m2": 2.63, "asymmetry": 0.08, "isotope": "2H", "quadrupole_coupling_size_MHz": 0.182, "highest_NQR_line_MHz": 0.14}, "H5": {"Vzz_1e21_V_per_m2": 2.8, "asymmetry": 0.07, "isotope": "2H", "quadrupole_coupling_size_MHz": 0.193, "highest_NQR_line_MHz": 0.149}, "H6": {"Vzz_1e21_V_per_m2": 2.73, "asymmetry": 0.08, "isotope": "2H", "quadrupole_coupling_size_MHz": 0.188, "highest_NQR_line_MHz": 0.145}, "H7": {"Vzz_1e21_V_per_m2": 2.9, "asymmetry": 0.06, "isotope": "2H", "quadrupole_coupling_size_MHz": 0.2, "highest_NQR_line_MHz": 0.153}, "H8": {"Vzz_1e21_V_per_m2": 2.73, "asymmetry": 0.08, "isotope": "2H", "quadrupole_coupling_size_MHz": 0.189, "highest_NQR_line_MHz": 0.145}, "Cl": {"Vzz_1e21_V_per_m2": -4.94, "asymmetry": 0.23, "Vzz_axis": "towards a neighbouring H", "isotope": "35Cl", "quadrupole_coupling_size_MHz": 9.77, "highest_NQR_line_MHz": 4.93}}}, "structure": {"cell": {"a": 7.767, "b": 8.437, "c": 9.013, "alpha": 91.5, "beta": 103.46, "gamma": 109.88}, "sites": [["Mn", "2i", 0.057, 0.1976, 0.118], ["C", "2i", 0.0596, 0.2264, 0.4605], ["C", "2i", 0.092, 0.7184, 0.6183], ["C", "2i", 0.1057, 0.2237, 0.6188], ["C", "2i", 0.22, 0.6639, 0.5637], ["C", "2i", 0.2297, 0.4774, 0.0249], ["C", "2i", 0.2566, 0.175, 0.6858], ["C", "2i", 0.2995, 0.1327, 0.4363], ["C", "2i", 0.3306, 0.6287, 0.6929], ["C", "2i", 0.3388, 0.6431, 0.9725], ["C", "2i", 0.357, 0.1303, 0.5935], ["O", "2i", 0.0826, 0.371, 0.9368], ["O", "2i", 0.297, 0.4525, 0.1599], ["N", "2i", 0.1231, 0.7163, 0.7708], ["N", "2i", 0.1541, 0.1791, 0.3701], ["N", "2i", 0.2686, 0.6623, 0.8139], ["H", "2i", 0.0276, 0.2614, 0.6892], ["H", "2i", 0.23, 0.6494, 0.447], ["H", "2i", 0.2928, 0.1694, 0.8086], ["H", "2i", 0.3369, 0.7484, 0.0446], ["H", "2i", 0.37, 0.096, 0.3583], ["H", "2i", 0.4476, 0.5836, 0.7098], ["H", "2i", 0.4767, 0.0929, 0.6423], ["H", "2i", 0.4859, 0.6533, 0.9893], ["Cl", "2i", 0.2379, 0.0241, 0.055]], "relaxed_in": "r²SCAN+rVV10", "starting_structure": "a measured one from the Crystallography Open Database"}, "ground_state": {"method": "r²SCAN+rVV10", "program": "dft", "energy_above_hull_meV_per_atom": 226, "magnetic_order": "antiferromagnetic"}, "notes_on_the_results": {"notes": ["By Löwdin's projections, Cl's p orbital along the axis of Vzz holds 1.94 electrons, and the two across it 1.87 each on average. These counts move charge from anions to cations, so they compare only between sites with like neighbours, and to about 0.03 electron. In our tests an imbalance of under 0.2 electron followed the gradient poorly.", "Where the asymmetry is near 1, Vzz's sign and axis say little.", "The remaining notes are on the crystal's structure and ground state.", "Its volume ends 6% smaller than in the measured structure from which it began. The calculation leaves out thermal and zero-point expansion."]}, "run_times": {"this_property": ["r²SCAN+rVV10 single point with electric field gradients (50 atoms, 80 k-points, spin-polarised): 2.5 min on 16 vCPUs (AMD EPYC).", "r²SCAN+rVV10 single point (50 atoms, 80 k-points, spin-polarised): 2.6 min on 16 vCPUs (AMD EPYC).", "Together these used 82 vCPU-minutes."]}}